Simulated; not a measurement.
{"formula": "CaCu3Fe2Sb2O12", "space_group": "Pn-3", "property": "magnetic ordering temperature, exchange couplings and magnons", "method": {"name": "r²SCAN linear response, with a classical Monte Carlo", "program": "The DFT code and UppASD 6.0.2"}, "notes": ["The spins are turned slightly, with all the electrons free to relax, and the energy is mapped on E = −Σ J e·e over pairs of unit vectors, so a positive J favours parallel spins.", "In a ferrimagnet the Curie–Weiss temperature describes only the susceptibility far above the transition, and says little about the transition itself.", "The magnons are from linear spin-wave theory without anisotropy.", "The response leaves out the U with which the crystal was relaxed.", "The Curie–Weiss temperature is much rougher than an ordering temperature, and can have the wrong sign where couplings compete.", "A coupling's neighbours are the number of such pairs that an atom of its first site has, on average.", "The values leave out spin–orbit coupling.", "The remaining notes are on the crystal's structure and ground state.", "In our tests on ten oxides and oxychlorides of divalent Cu, the gap in r²SCAN with a U missed measured ones by 0.4 eV on average, and was from 1.0 too narrow to 0.4 too wide.", "r²SCAN+U can choose the wrong magnetic order, or give one to a crystal that really has none.", "Where Cu is beyond divalent, the gap and the moments can be false: r²SCAN with a U gave both to LaCuO₃, whose films are paramagnetic metals (Wang et al., arXiv:2504.07369, 2025)."], "values": {"curie_temperature_K": 116, "mean_field_temperature_K": 159, "curie_weiss_temperature_K": -227, "model_keeps_the_order": true, "magnon_bandwidth_meV": 110, "spin_wave_stiffness_meV_Å2": 155, "exchange_stiffness_pJ_per_m": 2.1, "mean_spins_with_what_they_induce_μB": {"Cu": 0.91, "Fe": 4.86}, "chief_couplings": [{"pair": "Cu–Fe", "distance_Å": 3.25, "neighbours": 4, "spins": "opposed", "J_meV": -8.2}, {"pair": "Cu–Fe", "distance_Å": 6.23, "neighbours": 4, "spins": "opposed", "J_meV": -2.0}, {"pair": "Cu–Fe", "distance_Å": 6.23, "neighbours": 4, "spins": "opposed", "J_meV": -0.7}, {"pair": "Cu–Fe", "distance_Å": 6.23, "neighbours": 4, "spins": "opposed", "J_meV": 0.0}, {"pair": "Cu–Cu", "distance_Å": 3.75, "neighbours": 4, "spins": "parallel", "J_meV": 0.0}, {"pair": "Cu–Cu", "distance_Å": 5.31, "neighbours": 8, "spins": "parallel", "J_meV": 0.3}, {"pair": "Fe–Fe", "distance_Å": 5.31, "neighbours": 6, "spins": "parallel", "J_meV": -4.4}, {"pair": "Fe–Fe", "distance_Å": 5.31, "neighbours": 6, "spins": "parallel", "J_meV": -2.2}]}, "structure": {"origin_choice": 2, "cell": {"a": 7.509}, "sites": [["Ca", "2a", 0.25, 0.25, 0.25], ["Cu", "6d", 0.25, 0.75, 0.75], ["Fe", "4b", 0, 0, 0], ["Sb", "4c", 0.5, 0.5, 0.5], ["O", "24h", 0.0551, 0.5745, 0.7524]], "relaxed_in": "r²SCAN+U (U = 3 eV on Cu and 2.5 eV on Fe)", "starting_structure": "a calculated one from the Materials Project"}, "ground_state": {"method": "r²SCAN+U", "program": "dft", "energy_above_hull_meV_per_atom": 9, "magnetic_order": "ferrimagnetic"}, "notes_on_the_results": {"notes": ["In this calculation it is an insulator.", "All of one atom's couplings add up to: Cu +47.9, Fe +29.3 meV. In such a sum each counts as positive where it favours this order. The model fades them out between 7 and 14 Å, and each sum is of the faded ones, though the chief couplings are given whole. In the model, parallel spins lie 53 meV per spin above this order, with the structure held.", "In the model this order is stable against every small turn, so no spiral, canting or other order lies lower.", "The response is on a k-mesh of 54 points, with a smearing of 0.05 eV.", "With the same couplings, quantum spins that all had one S would have mean-field and Curie–Weiss temperatures (S + 1)/S times as large as these classical ones. But the model's moments differ in size, and if the real spins do too, no such factor holds.", "For Cr, Mn, Fe and Ni, r²SCAN's couplings are usually too strong (judging by Alaei et al., arXiv:2504.15764). Classical spins order too low, which partly hides that in the temperature.", "On Cu, r²SCAN's magnons are probably too high, as Sr₂CuO₂Cl₂'s are by nearly half."]}, "run_times": {"this_property": ["r²SCAN single point (40 atoms, 32 k-points, spin-polarised, light settings): 55 s on 4 vCPUs (AMD EPYC).", "r²SCAN single point with exchange couplings (40 atoms, 54 k-points, spin-polarised): 3.9 min on 16 vCPUs (Intel Xeon).", "UppASD, classical Heisenberg Monte Carlo temperature scan with the model's ground state and spin waves (10 spins and 1,258 couplings per cell, supercells of some thousands of spins): 2.4 min on 2 vCPUs (AMD EPYC).", "Together these used 71 vCPU-minutes."]}}